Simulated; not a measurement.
{"formula": "FePS", "space_group": "P2_1/c", "property": "Seebeck coefficient against doping and temperature", "of": {"carriers": "holes"}, "method": {"name": "Boltzmann equation at a constant relaxation time, on HSE06's bands with spin–orbit coupling", "program": "The DFT code and BoltzTraP2 26.3.1", "known_error": "In our tests on 16 doped crystals with gaps under 1 eV in r²SCAN, it missed 66 measured coefficients by 20 μV/K in the median, and nine in ten by under 70. Our tests had bands that were fitted to HSE06's levels at fewer k-points."}, "notes": ["Each mass is that of one parabolic band with as many holes and the same conductivity or Seebeck coefficient. Those are of the holes alone, and count the undoped crystal's own among them.", "The values without an axis are for grains of all orientations side by side. In so low a symmetry the axes are the conductivity's principal ones, which are found anew at each doping and temperature.", "While one sign of carrier conducts, the coefficient depends on how the relaxation time changes with energy, and not on its length. The second set of values has scattering in proportion to the density of states, which in doped crystals missed measurements by more, nearly always falling short, and sometimes had the wrong sign.", "Doping only moves the Fermi level in the static crystal's bands, which is crude at 10²¹ per cm³. Phonon drag and polarons are left out, and whether the crystal can be so doped or so heated isn't calculated."], "caution": "Some of these results are doubtful; see the notes after them.", "structure": {"cell": {"a": 5.5, "b": 5.489, "c": 5.544, "beta": 111.11}, "sites": [["Fe", "4e", 0.2235, 0.0008, 0.2075], ["P", "4e", 0.3524, 0.6264, 0.1266], ["S", "4e", 0.1596, 0.1255, 0.8162]], "relaxed_in": "r²SCAN", "starting_structure": "a calculated one from the Materials Project"}, "values": {"net_doping_per_cm3": [1e+18, 1e+19, 1e+20, 1e+21], "seebeck_coefficient_microvolt_per_K": {"300 K": [509, 313, 136, 66], "600 K": [623, 426, 240, 118], "900 K": [681, 513, 321, 162]}, "seebeck_coefficient_with_scattering_by_density_of_states_microvolt_per_K": {"300 K": [457, 263, 92, -44], "600 K": [545, 348, 157, -5], "900 K": [598, 413, 218, 43]}, "seebeck_coefficient_by_axis_microvolt_per_K": {"best conducting": {"300 K": [508, 313, 136, 68], "600 K": [623, 426, 241, 119], "900 K": [690, 513, 321, 161]}, "second": {"300 K": [505, 309, 132, 66], "600 K": [618, 421, 236, 120], "900 K": [693, 513, 321, 166]}, "third": {"300 K": [518, 322, 143, 61], "600 K": [630, 433, 245, 112], "900 K": [640, 515, 322, 160]}}, "conductivity_over_relaxation_time_1e18_per_ohm_m_s": {"300 K": [0.041, 0.41, 4.0, 26], "600 K": [0.034, 0.34, 3.2, 22], "900 K": [0.025, 0.24, 2.3, 17]}, "conductivity_over_relaxation_time_by_axis_1e18_per_ohm_m_s": {"best conducting": {"300 K": [0.061, 0.6, 5.8, 39], "600 K": [0.05, 0.49, 4.7, 32], "900 K": [0.036, 0.35, 3.3, 26]}, "second": {"300 K": [0.042, 0.42, 3.9, 23], "600 K": [0.033, 0.33, 3.1, 20], "900 K": [0.024, 0.23, 2.2, 16]}, "third": {"300 K": [0.022, 0.22, 2.2, 15], "600 K": [0.019, 0.19, 1.9, 13], "900 K": [0.015, 0.14, 1.3, 10]}}, "undoped_seebeck_coefficient_microvolt_per_K": {"600 K": 530, "900 K": 285}, "undoped_seebeck_coefficient_with_scattering_by_density_of_states_microvolt_per_K": {"600 K": 843, "900 K": 501}, "undoped_seebeck_coefficient_by_axis_microvolt_per_K": {"best conducting": {"600 K": 732, "900 K": 427}, "second": {"600 K": -45, "900 K": -115}, "third": {"600 K": 796, "900 K": 497}}, "undoped_conductivity_over_relaxation_time_1e18_per_ohm_m_s": {"600 K": 8.1e-05, "900 K": 0.0066}, "undoped_conductivity_over_relaxation_time_by_axis_1e18_per_ohm_m_s": {"best conducting": {"600 K": 0.00011, "900 K": 0.0085}, "second": {"600 K": 6.8e-05, "900 K": 0.0059}, "third": {"600 K": 6.8e-05, "900 K": 0.0053}}, "undoped_carriers_of_each_sign_per_cm3": {"600 K": 1700000000000000.0, "900 K": 1.9e+17}, "fermi_level_below_the_valence_band_top_eV": {"300 K": [-0.09, -0.02, 0.06, 0.22], "600 K": [-0.24, -0.12, 0.01, 0.19], "900 K": [-0.43, -0.26, -0.07, 0.13]}, "conductivity_mass_in_electron_masses": {"300 K": [0.68, 0.68, 0.71, 1.1], "600 K": [0.83, 0.83, 0.88, 1.3], "900 K": [1.2, 1.2, 1.2, 1.6]}, "seebeck_mass_in_electron_masses": {"300 K": [1.1, 1.1, 1.1, 2.3], "600 K": [1.4, 1.4, 1.4, 2.2], "900 K": [1.8, 1.8, 1.9, 2.3]}, "highest_power_factor_over_relaxation_time_1e10_W_per_m_K2_s": {"300 K": 11, "600 K": 30, "900 K": 46}, "doping_at_that_power_factor_per_cm3": {"300 K": 1e+21, "600 K": 1e+21, "900 K": 1e+21}, "seebeck_coefficient_at_that_power_factor_microvolt_per_K": {"300 K": 66, "600 K": 118, "900 K": 162}, "with_a_coefficient_of_at_least_100_microvolt_per_K": {"highest_power_factor_over_relaxation_time_1e10_W_per_m_K2_s": {"300 K": 7.4}, "doping_at_that_power_factor_per_cm3": {"300 K": 1e+20}, "seebeck_coefficient_at_that_power_factor_microvolt_per_K": {"300 K": 131}}, "gap_of_these_bands_eV": 1.19}, "ground_state": {"method": "r²SCAN", "program": "dft", "energy_above_hull_meV_per_atom": 37, "magnetic_order": "none"}, "notes_on_the_results": {"notes": ["HSE06's levels were calculated at every k-point. A rough fit to them, from r²SCAN's bands, served only to choose the first of those k-points.", "The bands have a gap of 1.19 eV, against a gap of 0.66 eV in r²SCAN with spin–orbit coupling.", "Within 0.3 eV of their top, the valence bands have maxima at the zone-boundary point k = (0.5, 0.5, −0.5) (one valley, shared by 2 bands), at a point near k = (0.56, 0, −0.31) (2 valleys, 0.20 eV lower) and at the zone-boundary point k = (0, 0.5, 0.5) (one valley, shared by 2 bands, 0.23 eV lower). Here k is in the reciprocal axes of the conventional cell. Valleys with a barrier of under 15 meV between them count as one. Where two bands cross, the interpolation can make the crossing look like a valley.", "The sums count the calculated bands' states within 1.2 eV of the band edges, with BoltzTraP2's limit on the Fermi function's argument (fd._FD_XMAX) set to 60. For the second set, our script finds the mean squared velocity at each energy in bins of 0.005 meV, on up to eight randomly shifted k-meshes.", "BoltzTraP2 interpolated the bands from 367 k-points that symmetry leaves distinct, and misses further points near the edges by about 1 meV. As a check, the sums were repeated with those further points in the interpolation, with other random shifts. That changes the given tables of Seebeck coefficients and conductivities by 1% or less, with a coefficient's size taken as at least 86 μV/K and at most 500.", "The undoped crystal's own electrons and holes change the coefficient by 10 μV/K or more up to 10¹⁸ per cm³ at 900 K, and the second set's often at heavier doping and lower temperature too. Those values hang on the gap, and on giving electrons and holes the same relaxation time.", "The undoped values hang on the gap, and the coefficient above all on the assumption that electrons and holes have the same relaxation time. At 600 K they hold only for a perfect crystal, since a real one's defects can outnumber so few carriers. At 300 K so few carriers cross the gap that they aren't given.", "The highest power factor is sought among the dopings of 10¹⁷ to 10²¹ per cm³ that give the coefficient the carriers' own sign, and leave the Fermi level within 0.5 eV of the gap. At 300, 600 and 900 K it is still rising at one of those limits. At 300 K its coefficient is under 100 μV/K in size, so the carriers' own conduction of heat would leave a poor thermoelectric.", "The remaining notes are on the crystal's structure and ground state.", "The crystal lies 37 meV per atom above another structure of this formula, one from our own calculations in space group P2_1/c too but with its atoms arranged differently.", "At its size, the gap in r²SCAN is typically 20 to 40% too narrow, by our tests, and can be under half the real one."]}, "run_times": {"this_property": ["r²SCAN+SOC single point with band energies, 8 runs (12 atoms, 128 k-points): from 16 s (bands at 10 k-points) to 34 s (bands at 81 k-points) on 16 vCPUs (AMD EPYC), summing to 3.6 min.", "Gaussian-process model of a hybrid's correction to the bands, 5 runs: 2 to 4 s each on 4 vCPUs (AMD EPYC), summing to 15 s.", "HSE06+SOC single point with band energies, 9 runs (12 atoms, 3×3×3 k-mesh, light settings): from 78 s (bands at 13 k-points) to 19 min (bands at 140 k-points) on 16 vCPUs, summing to 64 min.", "BoltzTraP2, band interpolation and Boltzmann transport, 2 runs (12 atoms, 11 bands): 20 s (407 irreducible k-points) and 22 s (367 irreducible k-points) on 4 vCPUs (Intel Xeon).", "BoltzTraP2, band interpolation and search for valleys (12 atoms, 11 bands, 367 irreducible k-points): 5 s on 4 vCPUs (Intel Xeon).", "Together these used 18 vCPU-hours."]}}